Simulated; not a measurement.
{"property": "core-level binding energies and their shifts (XPS)", "surface": "bare W(110)", "species": "SiMe3(NHSiMe3) (hexamethyldisilazane), adsorbed whole. Its N is bonded to 1 W of the surface; 2 of its H are each bonded to 1 W of the surface; 1 of its C is bonded to 1 W of the surface.", "structure_from": "r²SCAN+rVV10 in our DFT code relaxed it, after a search with a learned potential. It's the lowest structure found in which the adsorbate stays whole, but the search also met a lower product of a reaction. In that functional it lies at -1.02 eV from the clean slab and the free adsorbate.", "series": ["Core levels after adsorption of trimethylsilyl compounds, Me3SiX, on bare W(110), changing the group X", "Core levels after adsorption of SiMe3(NHSiMe3) on the close-packed faces of bare metals, changing the metal", "Core levels after adsorption of SiMe3(NHSiMe3) on the metals, nitrides and oxides that meet in selective deposition, changing the surface"], "slab": "The slab was cut from the bulk crystal, with 4 atomic layers. The lowest 2 are held at the bulk's places. Here its cell has 64 W, 2 Si, 6 C, 19 H and N in all, on 1.13 nm², which makes 0.88 of the added species per nm².", "definition": "A binding energy is the energy that takes one electron out of that atom's core shell, with the other electrons relaxed and the nuclei held, as in the main line of an X-ray photoelectron spectrum (XPS). It counts from the Fermi level. For a shift from a gas, the clean face's work function is added. A shift is this line less the other, so that a positive one is a higher binding energy. Its initial-state part is the change in the depth of the shell's Kohn–Sham level without a hole, and its final-state part is the rest, which is negative where the hole is better screened. Satellites, multiplets and vibrations are left out.", "method": "Plane-wave PAW DFT in VASP 6.6.1, in r²SCAN, RPBE and PBEsol, all on that one structure, with a cutoff of 450 eV, real-space projectors, Gaussian smearing of 0.15 eV, a Γ-centred 3×3 mesh, and the Coulomb kernel cut off across the vacuum. The PAW files are W_sv_GW, Si_GW, C, H and N_GW. Each energy is the difference of two self-consistent total energies, with and without the hole (ΔSCF). The hole is spherical and has no spin, and the rest of the core is frozen. The runs have no spin. The electron goes to the Fermi level. Our own classical correction, for a charge and its mirror image with the calculated dipole, takes out the repulsion of the hole's periodic images. Charges are Bader's, from critic2, and count the hole's own. They're only a rough guide to a shift, since a hole makes its atom's basin swell, and the border between two atoms of one element moves easily. So a species' gain of Bader electrons overstates what the hole draws from the slab, most of all where its atom is bonded to the surface. A bond here is a distance within about 0.4 Å of the sum of two covalent radii.", "scale": "The calculation gives only differences, so each functional is made to match one measured line of each element, which no shift depends on: Si 2p3/2 at 107.1 eV in SiH4 gas (our estimate from the 107.3 eV that Ozaki et al., 2016 give for Si 2p, which we take for the doublet's centre); N 1s at 405.52 eV in NH3 gas (as given by Jana and Herbert, 2023); C 1s at 290.84 eV in CH4 gas (as given by Wang and Chong, 2025); W 4f7/2 at 31.4 eV from the Fermi level in tungsten (as given by the X-Ray Data Booklet).", "known_errors": "Our lab check was on faces of metals, clean and with atoms or small molecules. r²SCAN missed 19 measured shifts of the substrate's own top atoms by 0.07 eV on average, or 20% of their mean size (RPBE by 0.06 eV and PBEsol by 0.06 eV), and by 0.1 at most, and had the right sign in 15 of the 15 of 0.2 eV or more. It missed 34 binding energies by 0.20 eV on average, or 0.05% (RPBE by 0.26 eV and PBEsol by 0.27 eV), and by 0.7 at most. In a change of those from one species or surface to another it missed by 0.29 eV, or 23% of the changes' mean size. That met our own marks. It had no case like this one, with such a species on this sort of substrate, so these values' errors may be larger. On the molecules by which we chose the PAW files, r²SCAN's shifts differed on average from those of all-electron PySCF, whose whole core relaxes, by 0.18 eV for Si (7%; 6 molecules; 0.11 eV in the final-state part alone), 0.04 eV for N (1%; 8 molecules; 0.02 eV in the final-state part alone), 0.05 eV for C (1%; 10 molecules; 0.03 eV in the final-state part alone) and 0.07 eV for W (1%; 4 molecules; 0.03 eV in the final-state part alone). In tests on Al, Cu or Ru, a line moved by 0.02 eV on average and 0.07 at most with the holes twice as far apart, at the same coverage (6 holes, in PBEsol); by 0.01 eV on average and 0.02 at most with a finer k-mesh (6 holes, in PBEsol); by 0.04 eV on average and 0.14 at most with a cutoff of 600 eV and exact projectors (6 holes, in r²SCAN). At the top of a tall species the holes' distance moved one by 0.11 eV. No thicker slab of a metal was tested. No shift of a surface species from a free molecule was checked against measurements, and such a one also has the error of the face's vacuum level. The lines are for this coverage, and include the field of the species in the other cells. In three PBEsol tests outside metals, a quarter of the coverage moved a line by 0.14 to 0.37 eV, or 14 to 27% of the species' change to the vacuum level. A line also depends on its structure: bonds 0.02 Å shorter moved one molecule's Hf 4f by 0.22 eV.", "substrate": {"about": "Its own lines are of a hole in a supercell of 64 atoms of the bulk crystal, at the slab's calculated lattice. The scales' crystals have lattices of their own, so even a pure metal's line can differ a little from the one that sets its scale.", "binding_energy_eV": {"W 4f7/2": {"r²SCAN": 31.39, "RPBE": 31.39, "PBEsol": 31.39}}, "clean_face's_work_function_eV": {"r²SCAN": 4.92, "RPBE": 4.68, "PBEsol": 4.92}, "work_function_with_the_species_in_r²SCAN_eV": 3.41}, "lines": [{"line": "Si 2p3/2", "atom": "Si1", "which_is": "Si in SiMe3(NHSiMe3), bonded to N and 3 C", "atoms_like_it_with_itself": 2, "bond_lengths_ang": {"N": [1.8], "C": [1.86, 1.86, 1.88]}, "height_over_the_clean_face's_outermost_heavy_atom_ang": 3.5, "binding_energy_eV": {"r²SCAN": 101.18, "RPBE": 101.14, "PBEsol": 101.09}, "shifts": [{"from": "free SiMe3(NHSiMe3)'s Si bonded to N and 3 C", "eV": {"r²SCAN": 0.2, "RPBE": 0.02, "PBEsol": 0.13}, "initial-state_part_in_r²SCAN_eV": 2.05, "final-state_part_in_r²SCAN_eV": -1.85}], "in_r²SCAN": {"bader_charge_without_and_with_the_hole_e": [2.85, 2.05], "species'_gain_of_bader_electrons_with_the_hole": 0.44, "correction_for_the_hole's_images_already_included_eV": -0.07}}, {"line": "N 1s", "atom": "N2", "which_is": "N in SiMe3(NHSiMe3), bonded to H and 2 Si, and to W of the surface", "atoms_like_it_with_itself": 1, "bond_lengths_ang": {"H": [1.03], "Si": [1.8, 1.8], "surface W": [2.56]}, "height_over_the_clean_face's_outermost_heavy_atom_ang": 2.7, "binding_energy_eV": {"r²SCAN": 398.49, "RPBE": 398.49, "PBEsol": 398.55}, "shifts": [{"from": "free SiMe3(NHSiMe3)'s N bonded to H and 2 Si", "eV": {"r²SCAN": 0.3, "RPBE": 0.15, "PBEsol": 0.28}, "initial-state_part_in_r²SCAN_eV": 2.74, "final-state_part_in_r²SCAN_eV": -2.44}], "in_r²SCAN": {"bader_charge_without_and_with_the_hole_e": [-1.91, -1.59], "species'_gain_of_bader_electrons_with_the_hole": 0.46, "correction_for_the_hole's_images_already_included_eV": -0.04}}, {"line": "C 1s", "atom": "C3", "which_is": "C in SiMe3(NHSiMe3), bonded to 3 H and Si, and to W of the surface", "atoms_like_it_with_itself": 1, "bond_lengths_ang": {"H": [1.09, 1.11, 1.12], "Si": [1.86], "surface W": [2.65]}, "height_over_the_clean_face's_outermost_heavy_atom_ang": 2.7, "binding_energy_eV": {"r²SCAN": 283.92, "RPBE": 283.98, "PBEsol": 283.98}, "shifts": [{"from": "free SiMe3(NHSiMe3)'s C bonded to 3 H and Si", "eV": {"r²SCAN": -0.75, "RPBE": -0.9, "PBEsol": -0.74}, "initial-state_part_in_r²SCAN_eV": 2.05, "final-state_part_in_r²SCAN_eV": -2.8}], "in_r²SCAN": {"bader_charge_without_and_with_the_hole_e": [-0.87, -1.49], "species'_gain_of_bader_electrons_with_the_hole": 0.49, "correction_for_the_hole's_images_already_included_eV": -0.01}}, {"line": "C 1s", "atom": "C4", "which_is": "C in SiMe3(NHSiMe3), bonded to 3 H and Si", "atoms_like_it_with_itself": 5, "bond_lengths_ang": {"H": [1.09, 1.09, 1.09], "Si": [1.88]}, "height_over_the_clean_face's_outermost_heavy_atom_ang": 5.4, "doubt": "With a hole in every cell the work function is under 2 eV, so the species probably draws too many electrons. In one such test, putting the holes twice as far apart cut those by 30%, and the line by 0.11 eV. The hole draws much of an electron from the slab, although it lies over 4 Å above the surface. That state may be weak in a spectrum, whose main line would then lie higher.", "binding_energy_eV": {"r²SCAN": 285.04, "RPBE": 285.03, "PBEsol": 285.0}, "shifts": [{"from": "free SiMe3(NHSiMe3)'s C bonded to 3 H and Si", "eV": {"r²SCAN": 0.37, "RPBE": 0.16, "PBEsol": 0.28}, "initial-state_part_in_r²SCAN_eV": 1.73, "final-state_part_in_r²SCAN_eV": -1.36}], "in_r²SCAN": {"bader_charge_without_and_with_the_hole_e": [-0.69, -1.39], "species'_gain_of_bader_electrons_with_the_hole": 0.51, "range_of_the_like_atoms'_initial-state_shifts_from_this_one_eV": [-0.11, 0.2], "correction_for_the_hole's_images_already_included_eV": -0.17}}, {"line": "W 4f7/2", "atom": "W5", "which_is": "surface W bonded to H and 10 W, and to C of the species", "atoms_like_it_with_itself": 1, "bond_lengths_ang": {"H": [2.19], "W": "2.72 to 3.17", "species C": [2.65]}, "height_over_the_clean_face's_outermost_heavy_atom_ang": 0.1, "binding_energy_eV": {"r²SCAN": 31.21, "RPBE": 31.23, "PBEsol": 31.25}, "shifts": [{"from": "the substrate's own line", "eV": {"r²SCAN": -0.18, "RPBE": -0.16, "PBEsol": -0.15}, "initial-state_part_in_r²SCAN_eV": 0.0, "final-state_part_in_r²SCAN_eV": -0.18}], "in_r²SCAN": {"bader_charge_without_and_with_the_hole_e": [0.07, -0.51], "correction_for_the_hole's_images_already_included_eV": 0.0}}, {"line": "W 4f7/2", "atom": "W6", "which_is": "surface W bonded to H and 10 W", "atoms_like_it_with_itself": 1, "bond_lengths_ang": {"H": [2.17], "W": "2.70 to 3.17"}, "height_over_the_clean_face's_outermost_heavy_atom_ang": 0.0, "binding_energy_eV": {"r²SCAN": 31.15, "RPBE": 31.17, "PBEsol": 31.18}, "shifts": [{"from": "the substrate's own line", "eV": {"r²SCAN": -0.24, "RPBE": -0.22, "PBEsol": -0.21}, "initial-state_part_in_r²SCAN_eV": -0.07, "final-state_part_in_r²SCAN_eV": -0.17}], "in_r²SCAN": {"bader_charge_without_and_with_the_hole_e": [0.01, -0.57], "correction_for_the_hole's_images_already_included_eV": 0.0}}, {"line": "W 4f7/2", "atom": "W7", "which_is": "surface W bonded to 10 W, and to N of the species", "atoms_like_it_with_itself": 1, "bond_lengths_ang": {"W": "2.75 to 3.20", "species N": [2.56]}, "height_over_the_clean_face's_outermost_heavy_atom_ang": 0.1, "binding_energy_eV": {"r²SCAN": 31.32, "RPBE": 31.33, "PBEsol": 31.34}, "shifts": [{"from": "the substrate's own line", "eV": {"r²SCAN": -0.07, "RPBE": -0.06, "PBEsol": -0.05}, "initial-state_part_in_r²SCAN_eV": 0.13, "final-state_part_in_r²SCAN_eV": -0.2}], "in_r²SCAN": {"bader_charge_without_and_with_the_hole_e": [0.14, -0.44], "correction_for_the_hole's_images_already_included_eV": 0.0}}], "agreement_of_the_functionals": {"shifts_whose_sign_they_agree_on": 5, "shifts_whose_sign_they_disagree_on": 0, "other_shifts_within_0.1_eV_of_zero_in_one_or_more": 2, "their_mean_span": "0.11 eV, or 37% of the shifts' mean size"}, "clean_face's_top_atoms'_binding_energies_in_r²SCAN_eV": ["W bonded to 10 W, 0.0 Å deep: 31.16", "W bonded to 14 W, 2.2 Å deep: 31.40"], "structure": {"about": "In Å, with z along the outward normal. The atoms with lines are numbered, and the rest of the species and the slab's nearest atoms follow.", "cell_ang": [[10.951, 0.0, 0.0], [-3.65, 10.325, 0.0], [0.0, 0.0, 23.0]], "atoms": ["Si1 0.00 0.00 0.00", "N2 -1.37 -0.84 -0.82", "C3 -3.10 -3.37 -0.83", "C4 -0.31 0.20 1.84", "W5 -3.13 -3.51 -3.47", "W6 0.53 1.67 -3.50", "W7 -1.29 -0.93 -3.38", "Si -2.04 -2.19 0.14", "C -3.20 -1.51 1.44", "H -4.01 -0.96 0.95", "H -3.66 -2.33 1.99", "H -2.74 -0.84 2.17", "H -3.88 -2.83 -1.42", "H -3.65 -4.07 -0.19", "H -2.44 -4.02 -1.46", "C -0.64 -3.23 0.80", "H -0.01 -2.76 1.55", "H 0.00 -3.56 -0.02", "H -1.07 -4.13 1.25", "C 0.17 1.76 -0.58", "C 1.59 -0.95 -0.22", "H -0.77 2.24 -0.87", "H 0.94 1.89 -1.38", "H 0.60 2.37 0.23", "H -1.15 0.86 2.04", "H -0.46 -0.73 2.40", "H 0.58 0.68 2.26", "H 2.43 -0.26 -0.32", "H 1.59 -1.60 -1.10", "H 1.79 -1.61 0.63", "H -2.12 -0.15 -0.95", "W 1.46 -0.93 -3.53", "W -0.38 0.36 -5.68", "W 1.44 2.95 -5.69", "W -2.21 -2.21 -5.68", "W -4.04 -4.80 -5.69", "W -0.40 4.25 -3.55", "W 3.28 1.66 -3.54", "W -5.88 -3.51 -3.55", "W -2.22 1.67 -3.55", "W -0.37 -3.52 -3.55", "W -4.05 -0.91 -3.55", "W -2.20 -6.11 -3.54", "W -1.30 2.95 -5.69", "W 2.35 0.36 -5.69", "W -1.30 -4.79 -5.69", "W -4.94 -2.22 -5.69", "W 2.35 4.23 -3.54", "W -1.30 6.81 -3.53", "W 0.52 -2.21 -5.68", "W -3.11 0.36 -5.68"]}, "run_times": ["the ground state of a slab in VASP, in PBEsol and then RPBE and then r²SCAN (92 atoms): 5,183 s on 16 vCPUs (AMD EPYC).", "a core hole of a slab in VASP, in PBEsol and then RPBE and then r²SCAN, 7 runs (92 atoms): 4,938 to 10,042 s each on 16 vCPUs (AMD EPYC, Intel Xeon)."]}